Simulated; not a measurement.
{"series": "Permittivity and gap: perovskite AZrO₃ with 1 Mg for Zr and 1 O vacancy in 8 formula units, in the lowest arrangement found, stress-free", "what_changes": "A", "about": "These values are gathered from the members' own records, and the series may have further members that aren't given here. A pair of members is compared in the methods that have both. The methods disagree on it if two put it in opposite orders, each by more than any stated margin, and it's otherwise too close to tell if one is within that margin. Signs are counted likewise. A percentage is null where the mean size is within the margin. Agreement between methods doesn't show that they're right.", "quantities": [{"quantity": "1000 over the mean static permittivity", "methods_and_checks": ["DFT in VASP at 0 K, in small ordered cells, from structures that the learned potential PET-MAD proposed. Each functional has its own relaxations. A ferroelectric cell's permittivity is that of one frozen domain. So a dopant or strain that makes it more polar can lower it here, and yet raise it at room temperature, by bringing the Curie point nearer. No such permittivity has a check against measurements. Of the checks against measurements that bear on such cells, r²SCAN+rVV10 passed 2 and missed 1, as the members' records say. It missed the check of changes with doping and alloying. A doped cell is one arrangement in one shape of cell, either of which can decide the sign of a change."], "members": [{"member": "Ba", "note": "By formal charges, its ions' shifts give a polarisation in µC/cm² of 4.4 in r²SCAN+rVV10, 5.1 in PBEsol and 5.1 in the LDA. Its own record lists a doubt.", "r²SCAN+rVV10": 25.3, "PBEsol": 22.2, "LDA": 24.9}, {"member": "Sr", "note": "By formal charges, its ions' shifts give a polarisation in µC/cm² of 4.5 in r²SCAN+rVV10, 4.6 in PBEsol and 4.6 in the LDA. Its own record lists a doubt.", "r²SCAN+rVV10": 34.4, "PBEsol": 32.4, "LDA": 35.9}], "agreement": {"margin": 0.5, "all methods": {"on_each_member's_sign": {"agree": 2, "disagree": 0}, "on_each_pair's_order": {"agree": 1, "disagree": 0}}, "PBEsol against r²SCAN+rVV10": {"on_each_member's_sign": {"agree": 2, "disagree": 0}, "on_each_pair's_order": {"agree": 1, "disagree": 0}, "mean_difference": -2.55, "mean_absolute_difference_as_percent_of_the_mean_size": 8.5, "mean_absolute_difference_in_changes_between_members_as_percent_of_their_mean_size": 12.1}, "LDA against r²SCAN+rVV10": {"on_each_member's_sign": {"agree": 2, "disagree": 0}, "on_each_pair's_order": {"agree": 1, "disagree": 0}, "mean_difference": 0.55, "mean_absolute_difference_as_percent_of_the_mean_size": 3.2, "mean_absolute_difference_in_changes_between_members_as_percent_of_their_mean_size": 20.9}}}, {"quantity": "the permittivity between fields of ±1 MV/cm along the most polarisable axis", "methods_and_checks": ["DFT in VASP at 0 K, in small ordered cells, from structures that the learned potential PET-MAD proposed. Each functional has its own relaxations. For such cells it has no check against measurements. A doped cell is one arrangement in one shape of cell, either of which can decide the sign of a change."], "members": [{"member": "Ba", "note": "Its own record lists a doubt.", "r²SCAN+rVV10": 42.9, "PBEsol": 51.3, "LDA": 45.7}, {"member": "Sr", "note": "Its own record lists a doubt.", "r²SCAN+rVV10": 32.3, "PBEsol": 35.2, "LDA": 31.3}], "agreement": {"margin": 1.3, "all methods": {"on_each_member's_sign": {"agree": 2, "disagree": 0}, "on_each_pair's_order": {"agree": 1, "disagree": 0}}, "PBEsol against r²SCAN+rVV10": {"on_each_member's_sign": {"agree": 2, "disagree": 0}, "on_each_pair's_order": {"agree": 1, "disagree": 0}, "mean_difference": 5.65, "mean_absolute_difference_as_percent_of_the_mean_size": 15.0, "mean_absolute_difference_in_changes_between_members_as_percent_of_their_mean_size": 51.9}, "LDA against r²SCAN+rVV10": {"on_each_member's_sign": {"agree": 2, "disagree": 0}, "on_each_pair's_order": {"agree": 1, "disagree": 0}, "mean_difference": 0.9, "mean_absolute_difference_as_percent_of_the_mean_size": 5.1, "mean_absolute_difference_in_changes_between_members_as_percent_of_their_mean_size": 35.8}}}, {"quantity": "the gap, in eV", "methods_and_checks": ["DFT in VASP at 0 K, in small ordered cells, from structures that the learned potential PET-MAD proposed. Each functional has its own relaxations, but for the hybrids and any G₀W₀, which are on the r²SCAN+rVV10 structures. Of the checks against measurements that bear on such cells, HSE06 passed 1 and missed none, as the members' records say. A doped cell is one arrangement in one shape of cell, either of which can decide the sign of a change."], "members": [{"member": "Ba", "note": "Its own record lists a doubt.", "r²SCAN+rVV10": 3.17, "PBEsol": 2.91, "LDA": 2.94, "HSE06": 4.25, "dielectric-dependent hybrid": 4.64}, {"member": "Sr", "note": "Its own record lists a doubt.", "r²SCAN+rVV10": 3.45, "PBEsol": 3.13, "LDA": 3.16, "HSE06": 4.52, "dielectric-dependent hybrid": 5.02}], "agreement": {"margin": 0.02, "all methods": {"on_each_member's_sign": {"agree": 2, "disagree": 0}, "on_each_pair's_order": {"agree": 1, "disagree": 0}}, "PBEsol against r²SCAN+rVV10": {"on_each_member's_sign": {"agree": 2, "disagree": 0}, "on_each_pair's_order": {"agree": 1, "disagree": 0}, "mean_difference": -0.29, "mean_absolute_difference_as_percent_of_the_mean_size": 8.8, "mean_absolute_difference_in_changes_between_members_as_percent_of_their_mean_size": 21.4}, "LDA against r²SCAN+rVV10": {"on_each_member's_sign": {"agree": 2, "disagree": 0}, "on_each_pair's_order": {"agree": 1, "disagree": 0}, "mean_difference": -0.26, "mean_absolute_difference_as_percent_of_the_mean_size": 7.9, "mean_absolute_difference_in_changes_between_members_as_percent_of_their_mean_size": 21.4}, "HSE06 against r²SCAN+rVV10": {"on_each_member's_sign": {"agree": 2, "disagree": 0}, "on_each_pair's_order": {"agree": 1, "disagree": 0}, "mean_difference": 1.07, "mean_absolute_difference_as_percent_of_the_mean_size": 32.5, "mean_absolute_difference_in_changes_between_members_as_percent_of_their_mean_size": 3.6}, "dielectric-dependent hybrid against r²SCAN+rVV10": {"on_each_member's_sign": {"agree": 2, "disagree": 0}, "on_each_pair's_order": {"agree": 1, "disagree": 0}, "mean_difference": 1.52, "mean_absolute_difference_as_percent_of_the_mean_size": 45.9, "mean_absolute_difference_in_changes_between_members_as_percent_of_their_mean_size": 35.7}}}]}